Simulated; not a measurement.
{"what": "Modifying a surface, as before an etch: added Cl, on bare cubic TaN(100)", "coverage": "1 Cl atom in the cell, which is 1.3 per nm², or 1/8 for each (1×1) cell of the unreconstructed face", "series": "The coverage changes, through 1, 2, 4, 6, 8, 12 and 16 in the cell.", "method": "Plane-wave PAW DFT in our DFT code, with a smooth cutoff centred on 570 eV, a shifted 4×4 mesh, a dipole correction, and Gaussian smearing of 0.2 eV, extrapolated to zero. Slabs and gases were relaxed in r²SCAN+rVV10. RPBE and rev-vdW-DF2 are single points on the r²SCAN+rVV10 structures and lattice, and of those only rev-vdW-DF2 has dispersion. The cell keeps the untreated lattice, so a modified layer can be strained. Energies have no zero-point, thermal or spin–orbit terms, and none is a barrier. Each slab's energy had a search for lower electronic states, spin-polarised ones included. Each gas is the lowest of a few shapes, in each functional's own lowest spin, which needn't be the measured ground state.", "starting_surface": "Ta₃₂N₃₂, over 77.0 Å². The slab was cut from the bulk crystal, with 4 atomic layers. The lowest 2 are held at the bulk's places.", "search": "Basin hopping with short anneals, on the learned potentials PET-MAD-XS and PET-MAD-S (1.6), which have no spin, tried 5,941 structures, with the added atoms on the surface, in its bonds and beneath it. The lowest structures with other added elements were also tried here, first on a learned potential. The surface's own atoms could move, but none was added or lost. A structure didn't count if a molecule had come off, if two like added atoms had bonded, if one lay among the held atoms, or if it stood over 6 Å above the starting top. DFT calculated 1 of them and relaxed 1, with PET-MAD-S choosing the optimiser's steps. DFT ranked them without spin, apart from the few that had a search for lower states. The lowest in this cell needn't be the real surface's form, nor one that it can reach.", "known_errors": "This surface's values haven't been checked against measurements. On elemental metals, r²SCAN+rVV10 overbound 14 measured adatoms by a mean 12% of their bonds (0.41 eV), and RPBE erred by 5%. Against nine measured enthalpies of reactions among main-group gases, the bare electronic energies were off by a mean 2% (0.16 eV) in r²SCAN+rVV10, 8% in RPBE, 5% in rev-vdW-DF2 and 2% in HSE06. Against four of tungsten's fluorides, which also lack spin–orbit coupling, r²SCAN+rVV10 overbound by a mean 7% (0.9 eV). Removal energies haven't been checked against measurements, and aren't etch rates. They can jump by several eV between coverages, with how well the hole heals. Of about 1,600 whose remaining atoms another calculation also reached, a fifth were over 10% lower with the rest in its lowest known form. RPBE's removal energies can be far below the others'. In one test each on Si, TiN and HfO₂, relaxing the slabs in RPBE at its own volume raised them by 1, 5 and 19% (up to 0.65 eV), which closed under a fifth of that difference. A second search, twice as hard and from another seed, ended over 0.05 eV a cell above or below the first in 3 of 78 plain overlayers, and in 33 of 76 rebuilt layers. Those 33 differed by a median 3% of the mean reaction energy (0.04 eV), and four by over 10%. On the same structures and one k-point, VASP differed from our DFT code by a mean 0.7% in both 173 reaction energies (0.01 eV) and 100 removal energies (0.03 eV). We relaxed four structures on this face again in r²SCAN+rVV10, on a slab with two more free layers. That lowered their mean reaction energies by 1 to 6% (0.06 to 0.30 eV), and moved their changes of the work function by at most 8%. The thicker slab needn't be converged either.", "lowest_structure_in_r²SCAN+rVV10": "The added atoms lie on the surface, and break none of its back bonds.", "reaction_energies_eV (negative is downhill)": [{"reaction": "1/2 Cl₂(g) → Cl(surface)", "mean_from_the_starting_surface": {"r²SCAN+rVV10": -3.16, "RPBE": -2.51, "rev-vdW-DF2": -2.82}, "methods_on_its_sign": "they agree"}, {"reaction": "Cl(g) → Cl(surface)", "mean_from_the_starting_surface": {"r²SCAN+rVV10": -4.47, "RPBE": -3.81, "rev-vdW-DF2": -4.24}, "methods_on_its_sign": "they agree"}, {"reaction": "HCl(g) → Cl(surface) + 1/2 H₂(g)", "mean_from_the_starting_surface": {"r²SCAN+rVV10": -2.2, "RPBE": -1.61, "rev-vdW-DF2": -1.96}, "methods_on_its_sign": "they agree"}], "taking_off_an_atom": {"about": "The energy to take one atom of the surface into the gas, alone or with ligands from within 5 Å. PET-MAD-S ranked up to 12 unlike atoms that have enough within that reach, mostly with only their own and the nearest others, and DFT relaxed what the easiest of those left behind. That had no further search, so each value is an upper bound on its reaction's energy in this cell. A lone atom was taken from a modified site. Bonds and moves are net changes, since a like atom can drop into the hole. Only these products were tried.", "from_this_surface": [{"leaves_as": "TaCl(g)", "its_unpaired_electrons_in_r²SCAN+rVV10": 4, "energy_eV": {"r²SCAN+rVV10": 8.76, "RPBE": 7.34, "rev-vdW-DF2": 8.87}, "methods_on_the_sign": "they agree", "bonds_cut": {"Ta–N": 5}, "its_ligands": "It had 1 of its 1 ligand already.", "atoms_tried": 2, "largest_move_of_the_rest_Å": 0.2}], "from_the_starting_surface": [{"leaves_as": "Ta(g)", "its_unpaired_electrons_in_r²SCAN+rVV10": 3, "energy_eV": {"r²SCAN+rVV10": 9.05, "RPBE": 7.91, "rev-vdW-DF2": 9.18}, "methods_on_the_sign": "they agree", "bonds_cut": {"Ta–N": 5}, "atoms_tried": 1, "largest_move_of_the_rest_Å": 0.29}]}, "the_modified_layer": {"about": "All in r²SCAN+rVV10, as means over each group. For the surface's own atoms, two numbers are the values before and after the modification. Bonds are judged by distance. A back bond joins two of the starting surface's atoms, other than H and terminal groups, and counts as broken once it's 25% longer or another atom has gone into it. ICOHP (more negative for a stronger covalent bond, and not a bond energy) and the bond order ICOBI come from our DFT code's own, still provisional projection, and compare only between bonds of the same elements. Bader's charges are left out where their basins are in doubt. Löwdin's depend on the projection, and show only trends.", "added_atoms": [{"atoms": "1 Cl, bonded to 1 Ta", "height_over_those_Å": 2.42, "Bader_charge_e": -0.69, "Löwdin_charge_e": -0.42, "Cl–Ta": {"length_Å": 2.415, "ICOHP_eV": -4.49, "ICOBI": 0.68}}], "lowest_and_highest_added_atom_over_the_starting_top_Å": [2.24, 2.24], "mean_distance_to_the_nearest_like_added_atom_Å": {"Cl": 8.77}, "the_surface's_atoms": [{"atoms": "1 Ta, bonded to 1 Cl of the added atoms", "rise_Å": 0.17, "Bader_charge_e": [1.9, 2.13], "change_of_Löwdin_charge_e": 0.05, "back_bonds_an_atom": {"before": 5.0, "kept": 5.0}, "kept_back_bonds": {"to": "N", "length_Å": [2.189, 2.224], "ICOHP_eV": [-4.08, -3.69], "ICOBI": [0.57, 0.496]}}], "broken_back_bonds_in_the_cell": 0}, "levels_eV": {"work_function_before_and_after": {"r²SCAN+rVV10": [3.12, 4.13], "RPBE": [2.94, 3.94], "rev-vdW-DF2": [3.52, 4.44]}, "its_change": {"r²SCAN+rVV10": 1.01, "RPBE": 1.0, "rev-vdW-DF2": 0.93}}, "other_structures": {"others_that_r²SCAN+rVV10_relaxed_to_within_0.01_to_0.2_eV_a_cell": 0}, "structure": {"about": "Relaxed in r²SCAN+rVV10, in Cartesian Å, and without its 32 deepest atoms.", "cell": [[8.774, 0.0, 0.0], [0.0, 8.774, 0.0], [0.0, 0.0, 26.0]], "added": ["Cl 0.01 4.40 11.02"], "others": ["N 4.37 6.59 8.78", "N 2.21 8.75 8.77", "N 6.59 8.76 8.77", "N 4.37 2.20 8.77", "N 2.23 4.36 8.73", "N 8.75 6.62 8.72", "N 8.76 2.18 8.69", "N 6.57 4.37 8.69", "Ta 0.04 4.43 8.61", "Ta 4.40 0.02 8.44", "Ta 2.17 6.56 8.44", "Ta 4.38 4.41 8.44", "Ta 0.02 8.77 8.44", "Ta 2.17 2.16 8.44", "Ta 6.55 2.16 8.43", "Ta 6.54 6.56 8.43", "Ta 2.07 4.51 6.47", "Ta 0.12 6.45 6.46", "Ta 4.51 6.47 6.46", "Ta 2.08 0.13 6.46", "Ta 4.51 2.08 6.46", "Ta 6.47 0.13 6.46", "Ta 0.13 2.10 6.45", "Ta 6.49 4.52 6.45", "N 8.65 4.26 6.39", "N 4.26 8.65 6.39", "N 2.33 6.72 6.38", "N 4.27 4.26 6.38", "N 8.65 8.65 6.38", "N 6.72 2.33 6.38", "N 2.34 2.33 6.38", "N 6.72 6.73 6.38"]}, "run_times": ["r²SCAN+rVV10 relaxation of the starting surface in our DFT code, with other functionals' single points (64 atoms): 1,971 s on 16 vCPUs (AMD EPYC).", "r²SCAN+rVV10 relaxations of a gas in our DFT code, with other functionals' single points, 6 runs (1 to 2 atoms): 29 to 3,354 s each on 8 vCPUs (AMD EPYC).", "relaxations with the treatment undone, on the learned potential PET-MAD-S (1.6): 31 s on 32 vCPUs (AMD EPYC 9755).", "r²SCAN+rVV10 relaxations of the surfaces that products leave behind, in our DFT code, with other functionals' single points, 2 runs (63 atoms): 1,240 to 2,363 s each on 32 vCPUs (AMD EPYC, Intel Xeon).", "basin hopping on the learned potentials PET-MAD-XS and PET-MAD-S (1.6), 2 runs (65 atoms): 812 to 1,049 s each on 16 vCPUs (AMD EPYC, Intel Xeon).", "r²SCAN+rVV10 relaxations of a coverage's candidates in our DFT code, with other functionals' single points (65 atoms): 2,124 s on 32 vCPUs (Intel Xeon).", "relaxations with a learned potential, and not DFT (65 atoms): 1 s on one shared H100.", "a look for atoms to remove, on the learned potential PET-MAD-S (1.6): 30 s on 32 vCPUs (AMD EPYC 9755)."]}